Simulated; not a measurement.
{"formula": "(H3O)LiSO4", "space_group": "Pna2_1", "property": "point defect", "of": {"defect": "H vacancy", "site": ["H", "4a", 0.01, 0.1793, 0.4846]}, "method": {"name": "r²SCAN supercell at one k-point, searched from several starting structures in PBEsol, corrected for its size, and set against HSE06's band edges", "program": "VASP 6.6.1, with our DFT code for the band edges and the permittivity, and pydefect 0.10.1 for the correction", "known_error": "This sort of defect wasn't checked systematically, but donors' levels deeper than 0.1 eV were 0.4 eV from measured ones on average, and anion vacancies' 0.6 eV, and localised holes were up to 0.8 eV too deep; formation energies were 0.5 eV off for Schottky and Frenkel pairs, nearly all in halides, and a like calculation of neutral oxygen vacancies was 0.8 eV off."}, "notes": ["The remaining notes are on the crystal's structure and ground state.", "The gap in r²SCAN is typically 20 to 30% too narrow, by our tests."], "caution": "Some of these results are doubtful; see the notes after them.", "structure": {"cell": {"a": 8.425, "b": 8.345, "c": 5.622}, "sites": [["Li", "4a", 0.1989, 0.0825, 0], ["H", "4a", 0.01, 0.1793, 0.4846], ["H", "4a", 0.0926, 0.6471, 0.923], ["H", "4a", 0.1003, 0.3388, 0.3594], ["S", "4a", 0.1891, 0.9361, 0.5024], ["O", "4a", 0.0133, 0.2995, 0.4678], ["O", "4a", 0.0221, 0.9887, 0.5301], ["O", "4a", 0.1984, 0.7753, 0.4032], ["O", "4a", 0.2319, 0.554, 0.8396], ["O", "4a", 0.2322, 0.4427, 0.2392]], "relaxed_in": "r²SCAN", "starting_structure": "a calculated one from the Materials Cloud three-dimensional crystals database, as copied in the data set Massive Atomic Diversity"}, "values": {"host_band_gap_eV": 7.69, "stable_charges": [0, -1], "further_charges_may_be_stable": true, "transition_levels": [{"charges": "0/-1", "above_valence_band_eV": 2.4, "below_conduction_band_eV": 5.29, "kind": "hole localised at the defect"}], "formation_energy_with_fermi_level_at_valence_band_top_eV": {"0": 0.84, "-1": 3.25}, "formation_energy_with_fermi_level_in_mid_gap_eV": -0.6, "growth_for_these_energies": {"favours_the_defect": "most", "chemical_potentials_from_elements_at_0_K_eV": {"H": -1.05}, "in_equilibrium_with": ["the phases into which the crystal would decompose, in its place", "O₂ gas at 1000 K and 1 bar", "solid (H₅O₂)₂(SO₄) from the Materials Project", "solid (H₃O)HSO₄ from the Materials Project"]}, "opposite_growth": {"chemical_potentials_from_elements_at_0_K_eV": {"H": -0.71}, "in_equilibrium_with": ["the phases into which the crystal would decompose, in its place", "H₂ gas at 1000 K and 1 bar"], "adds_to_formation_energy_eV": 0.34}, "unpaired_electrons": {"0": 1, "-1": 0}, "capture_of_a_carrier": {"charge_before": 0, "captures": "electron", "zero_phonon_line_eV": 5.29, "relaxation_energy_eV": 1.97, "mean_phonon_energy_meV": 184, "huang_rhys_factor": null, "classical_barrier_to_nonradiative_capture_eV": 1.41, "emission_peak_if_radiative_eV": 3.33, "emission_width_at_300_K_eV": 1.42}}, "ground_state": {"method": "r²SCAN", "program": "our DFT code", "energy_above_hull_meV_per_atom": 10, "magnetic_order": "none"}, "notes_on_the_results": {"notes": ["Charges from +1 to −1 were calculated, in a supercell of 80 atoms whose images lie 10.1 Å apart. There, at one mean-value k-point, away from Γ, VASP relaxed eight defect structures with PBEsol, and then, with r²SCAN, the best at each charge that the defect held. A relaxation stops, often at its first step in the second functional, once it is predicted to gain under 4 meV more in the first or 8 meV in the second, and that gain is counted. One that runs out of steps may have up to 50 meV left. The size correction (after Kumagai and Oba) uses a static permittivity of 5.0 to 6.6 by axis. Of three sites it is on the one that is lowest at a charge of −1, by 0.29 and 0.31 eV in PBEsol. Its other charges were started only there, and on another site its levels may differ.", "Aligned by the mean electrostatic potential, HSE06's valence-band top lies 0.85 eV below r²SCAN's, and its conduction-band bottom 0.37 eV above r²SCAN's, whose gap is 6.46 eV with the supercell's settings. Unless it is said below, a deep level stays put while those edges move, so its depth changes by that edge's shift.", "At the level (0/−1) the hole is localised on a single O (one with 2 H and 1 Li neighbours). Its energy is taken from the orbital that it empties, in the distorted cell with that orbital filled, since r²SCAN would spread it out, and moves with the valence-band top from r²SCAN to HSE06. It isn't known whether the defect can turn positive, since no starting structure put a second hole into the first one's distortion.", "At a charge of −1, one Li atom nearby moves 1.2 Å towards the site, and then has 4 O at 1.93 to 1.97 Å. At a charge of 0 the defect has the localised hole. 95% of its orbital is on one O. The O's 2 bonds to H, of 0.97 Å, lengthen by between 0.06 and 0.10 Å, and its bond to Li, of 1.93 Å, lengthens by 1.80 Å. The O moves 0.60 Å relative to those neighbours.", "These energies put the crystal 10 meV per atom above its competing phases of other formulas, which is within the functional's error, so it is taken as level with them, which narrows the chemical potentials' range or fixes them.", "At a charge of 0 the defect can capture an electron from the conduction-band bottom, which frees 5.29 eV. The atoms then move, by 5.2 amu^½ Å in mass-weighted distance, and give 1.97 eV to phonons, so the emission peaks at 3.33 eV. Of that relaxation, 0.68 eV is the correction for the cell's size, mostly for the ions' polarisation beyond it. The motion and its forces are only those within the cell. By the forces that set off that motion, the phonons' mean energy is 184 meV, and so the Huang–Rhys factor is 11. That makes the band 1.42 eV wide at half its height in the cold, and 1.42 eV at 300 K. The two states' parabolas cross 1.4 eV up, which is the classical barrier to capture without light. Any error in HSE06's gap passes into these energies. Stiff modes rule the phonons' mean energy, and far softer ones the atoms' motion, so that Huang–Rhys factor can't be trusted. The electron is taken from its band's edge, though by this method it first traps itself in this crystal, by 2.60 eV, which would lower the zero-phonon line by as much. In our tests in GaN, this method's emission peaks were 0.15 to 0.9 eV too low.", "By this method a hole also traps itself in the perfect crystal, by 1.46 eV, so no more than the rest of its depth binds it to the defect.", "H₂ and O₂ are taken as no richer than at 1000 K and 1 bar, and all else is at 0 K. With the Fermi level less than 4.45 eV below the conduction-band bottom its energy is below zero, so it would form until it had pushed the Fermi level back.", "Only the nearest neighbours are listed, so longer bonds may be left out. HSE06 often makes so wide a gap too narrow, by a few tenths of an eV or, in the widest, by over 2 eV, so levels may lie further from one edge or both than is given, and one just inside the true gap may be missed. The edges' error also passes into the formation energies of charged states, and of those with a shallow or localised carrier."]}, "run_times": {"this_property": ["Our DFT code, r²SCAN single point, 2 runs (40 atoms): 11 s (24 k-points) and 45 s (120 k-points) on 4 vCPUs (Intel Xeon 6975P-C).", "Our DFT code, HSE06 single point (40 atoms, 16 k-points): 60 s on 16 vCPUs (AMD EPYC).", "Our DFT code, r²SCAN single point with band energies (40 atoms, 54 k-points, bands at 4 k-points): 14 s on 16 vCPUs (AMD EPYC).", "Our DFT code, r²SCAN DFPT Γ-point phonons, permittivity and Born charges with their ground state (40 atoms, 24 k-points, further k-points of its own for the field's response): 3.0 min on 4 vCPUs (AMD EPYC 9R45).", "pydefect, finite-size charge corrections, 11 runs: 2 to 3 s each on 4 vCPUs, summing to 24 s.", "Its runs, timed or not, include those on the perfect crystal, and any on an element, but not those behind its hull of competing phases."]}}